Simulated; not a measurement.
{"formula": "YFe4P12", "space_group": "Im-3", "property": "surface energy and work function", "of": {"face": "(1 1 0)", "terminations": ["P, with 2 P at 0.29 Å beneath it as cut", "2 P, with Fe2P2 at 0.81 Å beneath it as cut"]}, "method": {"name": "r²SCAN on a slab", "program": "dft", "known_error": "In our r²SCAN tests, work functions were 0.2 eV too low on average and up to 0.7 (37 faces of 16 crystals), and five elements' mean surface energies within 21% of measurement; compounds' are untested."}, "notes": ["The slab has no spin, so any moment that Fe would take up at the face is left out.", "The surface stress is rough: in our test on one face of a metal, it went from 0.8 to 1.9 N/m with the mesh and the thickness.", "The slab's two sides differ, so its energy and stress are their means, and any pair of numbers is in the order of the terminations.", "The slab is bare and stoichiometric. A learned potential (PET-OMat) chose its cut and starting positions, from which r²SCAN relaxed it, with its middle held. A reconstruction may have been missed, and no other thickness was tried.", "The remaining notes are on the crystal's structure and ground state.", "r²SCAN puts the magnetic metals Cr, Fe and Co too low in energy beside many of their compounds, so one that has been made can seem unstable, most of all where that element is among its competing phases."], "structure": {"cell": {"a": 7.757}, "sites": [["Y", "2a", 0, 0, 0], ["Fe", "8c", 0.25, 0.25, 0.25], ["P", "24g", 0, 0.1499, 0.3521]], "relaxed_in": "r²SCAN", "starting_structure": "a calculated one from the Materials Cloud three-dimensional crystals database, as copied in the data set Massive Atomic Diversity", "slab": {"atoms": 34, "thickness_A": 11.0, "surface_cell": {"a": 6.72, "b": 6.72, "gamma": 109.5}}}, "values": {"mean_surface_energy_J_per_m2": 1.64, "work_function_eV": [4.82, 4.94], "mean_tensile_surface_stress_averaged_over_directions_N_per_m": -0.3, "outer_atoms_move_out_from_slab_middle_A": [{"P": -0.26}, {"P": -0.15}]}, "ground_state": {"method": "r²SCAN", "program": "dft", "energy_above_hull_meV_per_atom": 31, "magnetic_order": "none"}, "notes_on_the_results": {"notes": ["The cut breaks 9.4 Fe–P (2.23 Å), 7.1 Y–P (2.97 Å) and 4.7 P–P (2.29 to 2.33 Å) bonds per nm², for the two new faces together."]}, "run_times": {"this_property": ["The learned potential PET-OMat, first guess at the structure, which DFT may not use (17 atoms): 9 s on 4 vCPUs (AMD EPYC).", "The learned potential PET-OMat, screening and relaxations of candidate slabs, 4 runs: from 65 s to 3.2 min (both of those: at most 112 atoms, 1 face) on 16 vCPUs, summing to 10 min.", "r²SCAN relaxation in a fixed cell, 4 runs (cell with vacuum): from 42 s (51 atoms, 25 k-points, 6 steps) to 4.8 min (68 atoms, 24 k-points, 11 steps) on 16 vCPUs (AMD EPYC), summing to 10 min.", "r²SCAN single point, 7 runs: from 40 s (17 atoms, 833 k-points) to 3.4 min (68 atoms, 45 k-points, cell with vacuum) on 16 vCPUs (AMD EPYC), summing to 11 min.", "Together these used 8.4 vCPU-hours.", "These runs were for 4 cuts of its faces together."]}}